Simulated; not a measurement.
{"formula": "Ba2AsF7", "space_group": "C2/c", "property": "dielectric response", "method": {"name": "r²SCAN perturbation theory, at 0 K", "program": "dft", "known_error": "In our tests against measurements, in r²SCAN, electronic permittivities of main-group and closed-shell compounds were typically 4% too high (65 crystals), and static ones under 20 were 4% off (85, mostly measured at room temperature)."}, "notes": ["The indices and the reflectance, at normal incidence, hold well below the gap and above the vibrations, and the polarisability is by Clausius and Mossotti's relation. A single permittivity is a mean over directions, and the single index and the reflectance follow from the mean electronic permittivity. The principal indices are listed lowest first, and the birefringence is their spread.", "Tensors have x along a and y in the plane of a and b, and a Born tensor is that of the atom at its site's listed position, with a row for each direction of the field. An element's sites are numbered in the structure's order.", "The listed frequencies are harmonic, at Γ and transverse, with each degenerate set given once. Stability away from Γ wasn't calculated.", "The remaining notes are on the crystal's structure and ground state.", "The gap of a halide in r²SCAN is typically 25 to 35% too narrow, by our tests."], "structure": {"cell": {"a": 13.875, "b": 7.133, "c": 8.829, "beta": 129.64}, "sites": [["Ba", "8f", 0.1944, 0.0449, 0.1006], ["As", "4e", 0, 0.3895, 0.25], ["F", "4e", 0, 0.1363, 0.25], ["F", "8f", 0.0886, 0.344, 0.1452], ["F", "8f", 0.1661, 0.3507, 0.5078], ["F", "8f", 0.1542, 0.1754, 0.7921]], "relaxed_in": "r²SCAN", "starting_structure": "a calculated one from the Alexandria database"}, "values": {"static_permittivity": 13.1, "electronic_permittivity": 2.46, "ionic_permittivity": 10.6, "refractive_index": 1.57, "principal_refractive_indices": [1.538, 1.576, 1.59], "birefringence": 0.053, "reflectance_below_the_gap": 0.049, "electronic_polarisability_Å3_per_formula_unit": 13.1, "static_permittivity_tensor": [[19.9, 0, 1.8], [0, 7.79, 0], [1.8, 0, 11.6]], "electronic_permittivity_tensor": [[2.52, 0, -0.01], [0, 2.36, 0], [-0.01, 0, 2.49]], "born_charges_e": [{"site": "Ba", "mean": 2.68, "tensor": [[2.55, 0.03, -0.12], [0.14, 2.78, 0.01], [-0.23, 0.07, 2.72]]}, {"site": "As", "mean": 3.5, "tensor": [[4.31, 0, 0.09], [0, 2.29, 0], [0.37, 0, 3.92]]}, {"site": "F1", "mean": -1.06, "tensor": [[-0.65, 0, -0.11], [0, -1.64, 0], [-0.13, 0, -0.89]]}, {"site": "F2", "mean": -1.29, "tensor": [[-2.17, 0.46, 0.39], [0.15, -0.86, -0.13], [0.38, -0.2, -0.84]]}, {"site": "F3", "mean": -1.29, "tensor": [[-0.96, 0.12, -0.54], [-0.02, -0.84, 0.1], [-0.57, 0.35, -2.08]]}, {"site": "F4", "mean": -1.32, "tensor": [[-1.25, -0.06, 0.28], [-0.12, -1.41, -0.11], [0.3, -0.04, -1.31]]}], "infrared_active_frequencies_cm-1": [54, 71, 86, 89, 101, 112, 121, 129, 131, 149, 162, 181, 201, 212, 219, 233, 238, 243, 273, 278, 301, 309, 350, 377, 381, 417, 568], "permittivity_that_each_adds": [0.11, 1.72, 0.92, 1.82, 0.0, 0.82, 0.84, 0.01, 0.08, 0.6, 0.52, 0.0, 0.66, 0.55, 0.02, 0.08, 0.01, 0.57, 0.1, 0.7, 0.01, 0.36, 0.05, 0.01, 0.0, 0.0, 0.06], "other_optical_frequencies_cm-1": [32, 65, 66, 82, 87, 93, 98, 114, 114, 137, 146, 153, 158, 164, 181, 210, 212, 220, 242, 246, 269, 281, 301, 318, 341, 347, 354, 374, 413, 570], "highest_polar_longitudinal_frequency_cm-1": 594}, "ground_state": {"method": "r²SCAN", "program": "dft", "energy_above_hull_meV_per_atom": 50, "magnetic_order": "none"}, "notes_on_the_results": {"notes": ["Of the 10.6 that the ions add to the mean permittivity, 1.82 comes from the vibration at 89 cm⁻¹ (kinetic energy 54% F, 23% As and 22% Ba), 1.72 from that at 71 cm⁻¹ (69% F and 22% Ba) and 0.92 from that at 86 cm⁻¹ (73% Ba and 24% F). The lowest vibration that adds 0.1 or more is at 54 cm⁻¹ (87% Ba and 13% F), and adds 0.11. The polar vibrations' mean frequency, weighted by what each adds and taken over inverse squares, is 105 cm⁻¹.", "The lowest optical vibration's kinetic energy is 51% Ba, 32% F and 17% As, and the highest one's 80% F and 20% As.", "The structure's symmetry forbids piezoelectricity."]}, "run_times": {"this_property": ["r²SCAN DFPT Γ-point phonons, permittivity and Born charges with their ground state (20 atoms, 36 k-points, further k-points of its own for the field's response): 83 s on 16 vCPUs (Intel Xeon)."]}}